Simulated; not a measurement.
{"formula": "CsTl3Cl4", "space_group": "Cmmm", "property": "Bader charges", "method": {"name": "r²SCAN+rVV10, with Bader's analysis of the density", "program": "our DFT code", "known_error": "In our tests on over 100 crystals, our DFT code's and VASP's mean charges of an element differed by 0.01 e in the median, and by about 0.3 e at most, in perchlorates, where our DFT code's match a calculation with all the electrons."}, "notes": ["A Bader charge is not an oxidation state: in a salt it's usually smaller, and in an alloy it also counts how the atoms share the space.", "Our own script averages the atoms' charges, and gives any maximum of the density on a bond between two like atoms of a non-metal or metalloid to those atoms.", "The values leave out spin–orbit coupling.", "The remaining notes are on the crystal's structure and ground state.", "Without spin–orbit coupling, the gap in r²SCAN+rVV10 of a halide of Tl or Pb is typically about 10% too narrow.", "With spin–orbit coupling a gap in r²SCAN+rVV10 is usually too narrow, so it needn't be nearer the real one than the gap without."], "structure": {"cell": {"a": 9.188, "b": 13.001, "c": 4.603}, "sites": [["Cs", "2a", 0, 0, 0], ["Tl", "2b", 0.5, 0, 0], ["Tl", "4f", 0.25, 0.25, 0.5], ["Cl", "4h", 0.2645, 0, 0.5], ["Cl", "4i", 0, 0.2567, 0]], "relaxed_in": "r²SCAN+rVV10", "starting_structure": "a calculated one from the Alexandria database"}, "values": {"mean_charges_e": {"Cs": 0.84, "Tl": 0.73, "Cl": -0.76}, "mean_basin_volumes_Å3": {"Cs": 37.2, "Tl": 33.3, "Cl": 34.2}}, "ground_state": {"method": "r²SCAN+rVV10", "program": "our DFT code", "energy_above_hull_meV_per_atom": 51, "magnetic_order": "none"}, "run_times": {"this_property": ["Our DFT code, r²SCAN+rVV10 single point with Bader charges (8 atoms, 128 k-points): 31 s on 4 vCPUs (Intel Xeon)."]}}